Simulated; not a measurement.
{"formula": "MnPd7As2Te2", "space_group": "I4/mmm", "property": "magnetocrystalline anisotropy and orbital moments", "method": {"name": "r²SCAN with spin–orbit coupling, in the projected form, by second variation, summed by tetrahedra", "program": "dft", "known_error": "On 20 ferromagnetic metals in our tests, given their measured structures and orders, it had the measured easy direction for 16 and the anisotropy constant within a factor of two for 10, but another order can reverse its sign. r²SCAN has no unique form for spins that can tilt. On 60 random magnets with small cells, in the DFT code but with smearing, older PAW data and coarser k-meshes, the spin–orbit part in its multicollinear form, which we trust less, differed from the projected form's by a median of 21%, and had the other sign for 6. In the projected form, second variation came within 10% of self-consistent runs for 56 of the 58 of those that had both."}, "notes": ["These values belong to the calculated collinear order, which may well not be the real one, and another order would have others.", "The anisotropy is for 0 K, and includes the dipolar energy. We haven't tested the orbital moments against measurements.", "An element's sites are numbered as they come in the structure.", "The remaining notes are on the crystal's structure and ground state.", "r²SCAN can give a metal moments that are too large, or that the real one lacks, and can choose the wrong order."], "caution": "The crystal's structure or ground state is in some doubt; see the notes after the results.", "structure": {"cell": {"a": 3.934, "c": 29.289}, "sites": [["Mn", "2a", 0, 0, 0], ["Pd", "2b", 0, 0, 0.5], ["Pd", "4e", 0, 0, 0.2997], ["Pd", "8g", 0, 0.5, 0.0676], ["As", "4e", 0, 0, 0.3829], ["Te", "4e", 0, 0, 0.2073]], "relaxed_in": "r²SCAN", "starting_structure": "a calculated one from the Alexandria database"}, "values": {"anisotropy_constant_MJ_per_m3": -0.12, "anisotropy_energy_meV_per_magnetic_atom": -0.17, "easy_plane_at_right_angles_to": "c", "direction_is_clear_of_the_k_point_error": true, "field_that_turns_it_out_of_the_plane_T": 1.3, "spin_magnetisation_T": 0.23, "orbital_moments_μB": {"spins along c": {"Mn": 0.014, "Pd1": 0.009}, "spins along a": {"Mn": 0.012, "Pd1": 0.007}}}, "ground_state": {"method": "r²SCAN", "program": "dft", "energy_above_hull_meV_per_atom": 45, "magnetic_order": "ferromagnetic", "kind_of_order_is_decided_in_this_method": false}, "notes_on_the_results": {"notes": ["Spin–orbit coupling is added to the collinear state by second variation. In r²SCAN the spin moments within atomic spheres are Mn 4.23, Pd1 0.13, Pd3 0.05 μB.", "The spins lie in the plane at right angles to c. Along c they cost 0.170 meV per magnetic atom more, so K = −0.120 MJ/m³, to within about 0.004 from the k-points and how they are summed.", "In meV per magnetic atom, the energy along a less that along c is made of −0.069 from spin–orbit coupling in second variation with smearing, −0.011 from removing the smearing and −0.090 from the dipolar fields between the atoms (without a sample's shape). Half the change in each element's spin–orbit energy is Mn +0.062, Pd −0.074, As −0.023, Te −0.019. That splits what two elements cause together equally between them, and would add up to the first part if second order were exact.", "Orbital moments are means over a site's atoms, projected on orthogonalised (Löwdin) atomic orbitals, in second variation, and positive where parallel to the atom's spin.", "As a magnet it has no easy axis, and so no magnetic hardness.", "The dipolar part is summed over the spin density of the run without spin–orbit coupling. It leaves out each atom's field on itself, taking an atom to be all the points that lie nearest to it.", "In its projected form, r²SCAN sees the spin density only along the direction that is being tested, so a tilt of the spins away from that direction has no exchange field.", "The finest k-mesh has 1,600 points. The directions' energies are summed on it by tetrahedra, which have no smearing but converge more slowly with the k-mesh. The density, the spin and orbital moments and the elements' shares have a Gaussian smearing of 0.1 eV. The PAW data and the cutoff, of 528 eV, are the defaults of the DFT code.", "The remaining notes are on the crystal's structure and ground state.", "The magnetic order is undecided, since the lowest states are too close to rank with confidence."]}, "run_times": {"this_property": ["r²SCAN single point (12 atoms, 200 k-points, spin-polarised): 39 s on 4 vCPUs (Intel Xeon).", "NumPy and SciPy, dipolar sum over the spin density: 11 s on 4 vCPUs (Intel Xeon).", "r²SCAN single point with force-theorem magnetic anisotropy, continued from the converged state, 2 runs (12 atoms, 200 k-points, spin-polarised): 1.7 min and 5.0 min (1,600-point k-mesh for the non-self-consistent bands) on 4 vCPUs (Intel Xeon).", "Together these used 30 vCPU-minutes."]}}